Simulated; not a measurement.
{"formula": "Ag3PS4", "space_group": "Pmn2_1", "property": "point defect", "of": {"defect": "As on S's site", "site": ["S", "4b", 0.2202, 0.6577, 0.5694]}, "method": {"name": "r²SCAN supercell at one k-point, searched from several starting structures in PBEsol, corrected for its size, and set against HSE06's band edges", "program": "VASP 6.6.1, with our DFT code for the band edges and the permittivity, and pydefect 0.10.1 for the correction", "known_error": "Twenty-four acceptors' levels were 0.26 eV from measured ones on average, and mostly too deep; formation energies were 0.5 eV off for Schottky and Frenkel pairs, nearly all in halides, and a like calculation of neutral oxygen vacancies was 0.8 eV off."}, "notes": ["Each charge's spin was chosen in PBEsol, at a k-point that splits degenerate levels, so a higher one may be the true one. Only the nearest neighbours are listed, so longer bonds may be left out.", "The remaining notes are on the crystal's structure and ground state.", "r²SCAN puts Cu's and Ag's filled d levels too high, so such a compound's gap is typically 0.6 to 1.1 eV too narrow, and can close."], "caution": "Some of these results are doubtful; see the notes after them.", "values": {"host_band_gap_eV": 2.24, "stable_charges": [0, -1], "further_charges_may_be_stable": true, "transition_levels": [{"charges": "0/-1", "above_valence_band_eV": 1.12, "below_conduction_band_eV": 1.12}], "formation_energy_with_fermi_level_at_valence_band_top_eV": {"0": 0.95, "-1": 2.08}, "formation_energy_with_fermi_level_in_mid_gap_eV": 0.95, "growth_for_these_energies": {"favours_the_defect": "most", "chemical_potentials_from_elements_at_0_K_eV": {"As": 0.0, "S": -0.51}, "in_equilibrium_with": ["elemental Ag", "elemental As", "solid Ag₃P₁₁ from the Materials Project"]}, "unpaired_electrons": {"0": 1, "-1": 0}, "capture_of_a_carrier": {"charge_before": -1, "captures": "hole", "zero_phonon_line_eV": 1.12, "relaxation_energy_eV": 0.25, "mean_phonon_energy_meV": 32, "huang_rhys_factor": null, "classical_barrier_to_nonradiative_capture_eV": 0.77, "emission_peak_if_radiative_eV": 0.87, "emission_width_at_300_K_eV": 0.28}}, "structure": {"cell": {"a": 7.64, "b": 6.902, "c": 6.518}, "sites": [["Ag", "2a", 0, 0.1469, 0], ["Ag", "4b", 0.2245, 0.3006, 0.4476], ["P", "2a", 0, 0.806, 0.4711], ["S", "2a", 0, 0.0776, 0.6022], ["S", "2a", 0, 0.8084, 0.157], ["S", "4b", 0.2202, 0.6577, 0.5694]], "relaxed_in": "r²SCAN", "starting_structure": "a measured one from the Crystallography Open Database"}, "ground_state": {"method": "r²SCAN", "program": "our DFT code", "energy_above_hull_meV_per_atom": 0, "magnetic_order": "none"}, "notes_on_the_results": {"notes": ["Charges from +3 to −1 were calculated, in a supercell of 48 atoms whose images lie 9.5 Å apart. There, at one mean-value k-point, away from Γ, VASP relaxed 17 defect structures with PBEsol, and then, with r²SCAN, the best at each charge that the defect held. A relaxation stops, often at its first step in the second functional, once it is predicted to gain under 4 meV more in the first or 8 meV in the second, and that gain is counted. One that runs out of steps may have up to 50 meV left. The size correction (after Kumagai and Oba) uses a static permittivity of 8.8 to 9.7 by axis. Of three sites it is on the one that is lowest at a charge of −1, by 0.05 and 0.10 eV in PBEsol. Its other charges were started only there, and on another site its levels may differ.", "Aligned by the mean electrostatic potential, HSE06's valence-band top lies 0.50 eV below r²SCAN's, and its conduction-band bottom 0.24 eV above r²SCAN's, whose gap is 1.51 eV with the supercell's settings. Unless it is said below, a deep level stays put while those edges move, so its depth changes by that edge's shift.", "It isn't clear whether one of its orbitals shifts with a band edge from r²SCAN to HSE06, which leaves its donor level (between 1.92 and 2.24 eV below the conduction-band bottom) unsettled.", "At a charge of −1, it has 1 P at 2.23 Å and 3 Ag at 2.50 to 2.54 Å, where S had 1 P at 2.07 Å and 3 Ag at 2.52 to 2.59 Å. At a charge of 0, with one unpaired electron and 40% of the atoms' spin on one As, it has 1 P at 2.29 Å and 3 Ag at 2.51 to 2.56 Å, where S had 1 P at 2.07 Å and 3 Ag at 2.52 to 2.59 Å. At a charge of +1, with two unpaired electrons and 32% of the atoms' spin on one As, it has 1 P at 2.31 Å and 3 Ag at 2.58 to 2.62 Å, where S had 1 P at 2.07 Å and 3 Ag at 2.52 to 2.59 Å.", "At a charge of −1 the defect can capture a hole from the valence-band top, which frees 1.12 eV. The atoms then move, by 5.5 amu^½ Å in mass-weighted distance, and give 0.25 eV to phonons, so the emission peaks at 0.87 eV. Of that relaxation, 0.08 eV is the correction for the cell's size, mostly for the ions' polarisation beyond it. The motion and its forces are only those within the cell. By the forces that set off that motion, the phonons' mean energy is 32 meV, and so the Huang–Rhys factor is 7.9. That makes the band 0.21 eV wide at half its height in the cold, and 0.28 eV at 300 K. The two states' parabolas cross 0.77 eV up, which is the classical barrier to capture without light. Any error in HSE06's gap passes into these energies. Stiff modes rule the phonons' mean energy, and far softer ones the atoms' motion, so that Huang–Rhys factor can't be trusted. In our tests in GaN, this method's emission peaks were 0.15 to 0.9 eV too low.", "The energy at a charge of +1 turns on whether one of its orbitals shifts with a band edge from r²SCAN to HSE06, so neither that nor its levels are settled. Whether a charge more positive than 0 is stable isn't known, since that turns on an energy that this method can't give.", "These numbers aren't settled, and are only for information. With the Fermi level at the valence-band top, the formation energy came out at 2.02 eV at a charge of +3, 1.30 eV at +2 and 0.64 eV at +1. Counted from the valence-band top, the runs put the level (+1/0) at 0.32 eV.", "With the Fermi level less than 0.16 eV below the conduction-band bottom its energy is below zero, so it would form until it had pushed the Fermi level back."]}, "run_times": {"this_property": ["Our DFT code, r²SCAN single point (16 atoms, 36 k-points): 15 s on 4 vCPUs (AMD EPYC).", "Our DFT code, HSE06 single point (16 atoms, 36 k-points): 75 s on 16 vCPUs (AMD EPYC).", "Our DFT code, r²SCAN single point with band energies (16 atoms, 54 k-points, bands at 4 k-points): 18 s on 4 vCPUs (AMD EPYC).", "Our DFT code, r²SCAN DFPT Γ-point phonons, permittivity and Born charges with their ground state (16 atoms, 48 k-points, further k-points of its own for the field's response): 1.9 min on 16 vCPUs (AMD EPYC).", "pydefect, finite-size charge corrections, 25 runs: 2 to 3 s each on 4 vCPUs, summing to 54 s.", "Its runs, timed or not, include those on the perfect crystal, and any on an element, but not those behind its hull of competing phases."]}}